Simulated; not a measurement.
{"formula": "SrBiO2Br", "space_group": "Cmcm", "property": "refractive index and optical absorption", "method": {"name": "r²SCAN by independent particles, moved to HSE06's gap, without excitons, local fields, phonons or spin–orbit coupling", "program": "dft", "known_error": "In our tests on 54 crystals with direct gaps over 1.2 eV, it missed the refractive index measured below the gap by 3% on average, while Abbe numbers were about a quarter too high, and absorption near the edge was often only half the measured."}, "notes": ["If p, d or f levels of Bi form a band edge, spin–orbit coupling mixes them, which can brighten a weak or forbidden transition, though not one that parity forbids, and can shrink the spread between polarisations.", "The onsets share the error of HSE06's gap. In our tests on 56 compounds of Tl, Pb or Bi, HSE06 without spin–orbit coupling missed the measured gap by 0.5 eV on average, and was usually too wide.", "Coordinates of k are in the reciprocal axes of the conventional cell.", "The remaining notes are on the crystal's structure and ground state.", "With spin–orbit coupling a gap in r²SCAN is usually too narrow, so it needn't be nearer the real one than the gap without."], "caution": "Some of these results are doubtful; see the notes after them.", "structure": {"cell": {"a": 5.8, "b": 12.925, "c": 5.674}, "sites": [["Sr", "4c", 0, 0.1029, 0.25], ["Bi", "4c", 0, 0.4217, 0.25], ["O", "8e", 0.268, 0, 0], ["Br", "4c", 0, 0.7555, 0.25]], "relaxed_in": "r²SCAN", "starting_structure": "a measured one from the Crystallography Open Database"}, "values": {"refractive_index_at_long_wavelengths": 2.03, "electronic_permittivity": 4.13, "refractive_index_at_589_nm": 2.09, "refractive_index_at_589_nm_by_polarisation": {"along a": 2.1, "along b": 2.02, "along c": 2.14}, "birefringence_at_long_wavelengths": 0.107, "birefringence_at_589_nm": 0.117, "abbe_number": 26, "onset_of_direct_absorption_at_1_per_μm_eV": 4.78, "onset_above_band_gap_eV": 0.52, "onset_of_direct_absorption_at_10_per_μm_eV": 5.09, "direct_absorption_at_589_nm_per_μm": 0, "efficiency_of_an_ideal_solar_cell_0.5_μm_thick_by_direct_absorption_percent": 0.0}, "ground_state": {"method": "r²SCAN", "program": "dft", "energy_above_hull_meV_per_atom": 0, "magnetic_order": "none"}, "notes_on_the_results": {"notes": ["Every transition is moved up by 0.59 eV, which makes the least direct gap 4.51 eV, as in HSE06. The band gap in HSE06 is 4.25 eV, and without phonons nothing is absorbed between the two.", "The transition across r²SCAN's least direct gap, at a point near k = (0.4, 0.05, 0), is forbidden or nearly so: its Kane energy 2|p|²/m is under 0.01 eV. The first transition at that point whose mean Kane energy is 1 eV or more lies 0.47 eV higher.", "Some polarisation reaches 1 per μm at 4.76 eV, and at 5.23 eV all of them do, a spread of 0.47 eV. By axis, it is first reached at 5.23 eV along a, 4.76 eV along b and 4.90 eV along c.", "Up to 12 eV, the mean ε₂, smoothed, has peaks of 7.4 at 6.4 eV, 6.7 at 7.1 eV and 5.1 at 9.6 eV.", "Spin–orbit coupling, which is left out, narrows the least direct gap by 0.33 eV, and may move the onsets by as much.", "The remaining notes are on the crystal's structure and ground state.", "Without spin–orbit coupling, a wide gap in r²SCAN of an oxide of Bi is typically within about 10% of the measured edge of absorption."]}, "run_times": {"this_property": ["HSE06 single point with band energies (10 atoms, 36 k-points, bands at 3 k-points): 13 s on 16 vCPUs (AMD EPYC).", "r²SCAN single point with independent-particle optics, 2 runs (10 atoms, 96 k-points): 12 s (1 k-point for the optics, 32 empty bands) and 2.4 min (51 empty bands) on 4 vCPUs (AMD EPYC).", "Together these used 14 vCPU-minutes."]}}